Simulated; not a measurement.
{"formula": "Sc7Au2Te2", "space_group": "Imm2", "property": "optical response and colour of a metal", "method": {"name": "r²SCAN", "program": "dft", "known_error": "In our tests on 21 metals, its reflectance near 633 nm missed the measured one by 4 percentage points in the median, but by 19 to 28 in copper, TiN and AuAl₂, and in an earlier test by 38 in VN."}, "notes": ["The spectrum is that of independent particles, without local fields or spin–orbit coupling. The free electrons' damping isn't calculated, but taken as 0.1 eV. The transitions between bands are smeared by 0.1 eV, and their lifetimes, which would smooth peaks and dips, are left out.", "A reflectance is a flat surface's at normal incidence, and the colour is that of its mirror reflection in daylight. They and ε are means over polarisations. The film is free-standing and has that mean ε, and the sunlight is AM1.5G. The sphere is far smaller than the wavelength, and a value for a range is a mean over photon energy. The dip is the lowest clear local minimum from 390 to 750 nm, and its place is only rough.", "The lowest plasmon is taken as the first energy at which ε₁ rises through zero with an ε₂ under 2, or under 5 if that zero is sharp. The strongest peak of energy loss can lie far higher. Over 8 eV ε₁ often grazes zero, so the plasmon can be many eV wide, and another zero could have counted. Its energy hasn't been tested against measurement."], "caution": "Some of these results are doubtful; see the notes after them.", "structure": {"cell": {"a": 3.861, "b": 14.425, "c": 9.114}, "sites": [["Sc", "2a", 0, 0, 0], ["Sc", "4d", 0, 0.1274, 0.41], ["Sc", "4d", 0, 0.3161, 0.624], ["Sc", "4d", 0, 0.3583, 0.2628], ["Au", "4d", 0, 0.2366, 0.9299], ["Te", "2a", 0, 0, 0.661], ["Te", "2b", 0, 0.5, 0.7585]], "relaxed_in": "r²SCAN", "starting_structure": "a calculated one, made by putting other elements into a structure from the Materials Project or the Crystallography Open Database and relaxing it with the learned potential PET-OMat"}, "values": {"unscreened_plasma_energy_of_free_electrons_eV": 2.32, "least_unscreened_plasma_energy_over_polarisations_eV": 0.64, "polarisation_of_plasmon_and_onset": "along a", "lowest_plasmon_eV": 14.19, "interband_onset_eV": null, "reflectance_percent": {"450 nm": 35, "550 nm": 42, "633 nm": 47, "650 nm": 48}, "permittivity_at_633_nm": {"ε1": -0.04, "ε2": 13}, "dip_in_reflectance": {"wavelength_nm": 470, "reflectance_percent": 34}, "interband_ε2": {"0.5 eV": 37, "0.75 eV": 29, "1 eV": 25, "1.25 eV": 20, "1.5 eV": 19, "2 eV": 13, "3 eV": 9.9, "5 eV": 6.7}, "plasmonic_quality_−ε1/ε2_at_633_nm": 0.0, "colour_CIELAB": {"L*": 71, "a*": 3, "b*": 8, "C*": 8}, "sunlight_absorbed_by_an_opaque_piece_percent": 51, "daylight_through_a_10_nm_film_percent": 39, "width_of_hyperbolic_range_eV": 0.0, "absorption_of_a_small_sphere_in_water_um2_per_um3": {"400 to 700 nm": 19, "700 to 1350 nm": 6.6}, "mean_interband_ε2_from_800_to_2500_nm": 25}, "ground_state": {"method": "r²SCAN", "program": "dft", "energy_above_hull_meV_per_atom": 27, "magnetic_order": "none"}, "notes_on_the_results": {"notes": ["The free electrons' plasma energy is 2.32 eV (3.9 along a, 0.6 along b and 0.7 along c). The plasmon is given for light polarised along a, where the crystal conducts best. That polarisation's ε₁ first rises through zero at 2.10 eV, but with an ε₂ of 9.1 that is too damped to count as a plasmon. The lowest zero that is sharp, or has little loss, is the plasmon at 14.19 eV.", "Up to 8 eV, the mean ε₂ of the transitions between bands has a local peak of 8.5 at 5.7 eV. For light polarised along a, the ε₂ of the transitions between bands is already over 1 at 0.3 eV, the lowest energy that is looked at, so no onset is given. A clear window, in which it stays under 1 just above the plasmon, is looked for only where the plasmon lies under 5 eV.", "At 633 nm, by axis, ε is −0.70 + 9.8i along a, 1.3 + 16i along b and −0.71 + 14i along c. Depending on the polarisation, it reflects 43% along a, 48% along b and 49% along c, a contrast of 6 points.", "The absorption of a small sphere of it in water has no strong, clear peak between 0.5 and 5 eV, but rises to 53 μm² per μm³ by 5 eV. The sphere's plasmon needs ε₁ near −3.5 and a small ε₂.", "From 0.3 eV, the lowest energy that is looked at, to 2.23 eV, ε₁ is negative for one polarisation and positive for another, and that is the widest of several such stretches. But to count as hyperbolic it has to be larger in size than ε₂ in both, and no such range is 0.05 eV wide. Within that stretch it comes nearest at 0.32 eV, where ε is −120 + 84i along a, 35 + 50i along b and 30 + 80i along c.", "Its free electrons move almost only along one direction. Such a metal often opens a gap by a Peierls distortion, which needs a larger cell or less symmetry than the relaxation allows."]}, "run_times": {"this_property": ["r²SCAN single point with independent-particle optics (11 atoms, 225 k-points, 183 bands, k·p interpolation between the k-points): 2.3 min on 4 vCPUs (AMD EPYC)."]}}